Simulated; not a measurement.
{"material": "amorphous SiO₂/largely crystalline HfO₂ with an oxide layer of 75% Gd and 25% In", "family": "dipole layers between amorphous silica and largely crystalline hafnia", "design": {"dopant": "Gd", "codopant": "In", "share": 25}, "added_cations_1e14_per_cm2": {"Gd": 5.44, "In": 1.81}, "method": "Learned potentials made this structure. NEP89 quenched the two films, and PET-MAD relaxed them, and then, with every mass set to 25 u, melted the middle of the stack at 5000 K, held it at 3200 K for 4.5 ps, cooled it to 1400 K in 9 ps and then to 100 K, and relaxed it. r²SCAN in VASP at 420 eV (PAW, Γ point, dipole correction) then relaxed it for up to 12 steps, towards 0.12 eV/Å. Atoms tagged 0 stayed where the potentials put them, and those tagged 2 moved as one body. A threshold shift is the vacuum step of a blank, which is the same stack with a layer of HfO₂, less this stack's. The learned potential is poor for open 4f shells, so it melted Y in place of Gd, and only the DFT relaxation tells the two apart. There Gd is trivalent, with its 4f electrons held in the core, so their levels are left out of the gap. Our DFT code has no PAW file of Eu, Gd or Yb with 4f in the core, so VASP calculated these cells. The undoped ones are our DFT code's.", "check_against_measurements": "This method missed its check: for six elements, differences between mean shifts were 0.32 V off, where 0.25 was allowed and predicting no change gives 0.44. That supports a large change's direction, and not its size. The other quantities are unchecked. Measured with Gd alone, in other stacks: about −0.35 V from a cap of unknown dose, though +0.11 V without the gate's silicon overlayer (Caraveo-Frescas et al., Applied Physics Letters, 2012). No measured shift was compared for In.", "limits": "There is no silicon channel, gate metal or fixed charge, and the layer was put at the interface by hand. The potentials have no explicit long-range electrostatics. PET-MAD's energies favour large dipoles more than r²SCAN's do, so it probably exaggerates differences between layers. The slab's free faces can set its gap. The melt's height is fixed by an assumed volume for each oxide, which the added thickness mostly repeats.", "note": "This is one small glass. Its step scatters from glass to glass by 0.6 to 1.2 V, depending on the layer, so only the mean of many is a prediction. A state's shares are of its weight inside VASP's PAW spheres, and another division would give other shares.", "zero_of_the_shifts": "The blank only adds HfO₂ to HfO₂, which should shift nothing, yet its vacuum step lies 0.26 ± 0.05 V from that of the stack with no layer, for an unknown cause. So the zero of these shifts is unsure by about that much, and those from the blank were mostly more negative than the measured ones.", "threshold_shift_of_all_cells_V": {"mean": -0.324, "standard_error": 0.075, "cells": 127, "mean_from_the_stack_with_no_layer": -0.064}, "r2SCAN": {"vacuum_step_hafnia_less_silica_eV": -0.221, "slab_gap_eV": 3.373, "highest_filled_state_shares": {"O": 0.94, "Si": 0.0, "Hf": 0.06, "Gd": 0.0, "In": 0.0}, "lowest_empty_state_shares": {"O": 0.41, "Si": 0.06, "Hf": 0.06, "Gd": 0.08, "In": 0.39}, "threshold_shift_V": -1.423, "largest_force_left_eV_per_angstrom": 0.112, "dopants": {"Gd": {"effective_coordination_number": 5.07, "oxygen_bond_angstrom": 2.285, "share_of_its_oxygens_on_Si": 0.36, "share_of_its_oxygens_on_Hf": 0.68}, "In": {"effective_coordination_number": 4.59, "oxygen_bond_angstrom": 2.124, "share_of_its_oxygens_on_Si": 0.7, "share_of_its_oxygens_on_Hf": 0.4}}, "Si_O_Si_bridges": 41, "oxygens_on_one_Si": 14, "O_O_bonds": 0}, "structure_from_the_learned_potentials": {"cell_angstrom": [10.5, 10.5, 29.0], "elements": "O Si Si O O Si Si O O Si O O Si O O O O O Si O O O O O O O O O Si O O Si O O O Si Si O O O Si O O O Si O O Si O O Si Si Si O Si O O O O Si O O Si Si Si O Si Si O O O O O O Hf O Hf Hf O O O O Hf Hf O Hf O O O O O O Hf Hf O O Hf Hf O O Hf O O Hf Hf O O O O Hf Hf O O Hf O O Hf O O O O O Hf O O Hf O Hf O Hf O O O O Hf O O O Hf O O O O Hf O Gd O O Gd O O Gd In Gd O O In Gd O O Gd O O O", "tags": "01110100000101101000111101010101000000001111011110100011100101011101100111221122212122111222121122112212222111121121112212121211122222121122112111111111111111111111", "positions_angstrom": [[0.079, 10.281, 7.652], [5.635, 5.1, 16.449], [8.164, 4.374, 10.628], [0.85, 3.745, 9.831], [1.404, 2.57, 7.448], [6.665, 3.205, 9.12], [5.028, 10.358, 7.016], [2.867, 2.865, 5.338], [10.083, 4.404, 7.672], [9.795, 4.608, 6.06], [2.537, 8.238, 8.42], [7.442, 2.055, 14.223], [1.362, 2.436, 5.827], [8.89, 10.331, 11.965], [4.151, 0.296, 10.791], [9.0, 10.304, 5.493], [8.339, 7.795, 11.573], [5.268, 10.115, 8.596], [1.043, 3.939, 8.248], [8.203, 4.44, 5.709], [8.43, 9.42, 9.426], [8.157, 2.883, 9.866], [0.104, 2.084, 11.817], [0.02, 8.027, 10.211], [4.459, 1.349, 6.713], [1.073, 10.178, 12.353], [0.972, 0.906, 5.436], [4.38, 8.12, 10.328], [0.024, 10.211, 6.015], [1.31, 4.1, 12.495], [4.045, 9.175, 6.483], [4.302, 1.919, 10.885], [6.815, 3.069, 7.492], [0.403, 8.743, 5.493], [2.076, 5.134, 7.853], [9.358, 0.05, 8.704], [3.682, 5.298, 8.075], [0.218, 3.483, 5.3], [10.279, 6.094, 5.611], [7.656, 1.917, 5.374], [3.575, 6.711, 10.613], [1.685, 1.614, 18.286], [8.159, 4.144, 12.265], [2.738, 2.42, 10.816], [0.621, 7.326, 6.234], [4.09, 5.496, 9.635], [4.897, 2.436, 12.255], [5.027, 9.61, 10.142], [6.421, 9.569, 11.028], [2.228, 7.192, 6.023], [9.724, 6.964, 11.141], [4.264, 2.882, 6.184], [7.805, 0.562, 6.238], [8.265, 0.832, 7.783], [10.44, 0.44, 11.545], [6.733, 4.717, 9.857], [5.35, 2.402, 9.666], [6.435, 10.212, 6.234], [4.238, 3.925, 7.442], [10.382, 4.777, 16.116], [4.31, 6.599, 7.322], [1.975, 6.689, 10.216], [3.308, 7.849, 7.032], [1.34, 3.115, 11.249], [1.184, 7.609, 9.116], [10.299, 0.554, 9.929], [7.058, 3.302, 5.921], [7.998, 9.298, 10.976], [3.583, 6.358, 12.18], [5.545, 3.432, 5.305], [0.199, 7.421, 7.818], [10.317, 1.257, 14.482], [9.477, 3.986, 20.046], [6.407, 7.116, 18.621], [4.126, 3.924, 22.174], [0.244, 3.927, 23.649], [5.538, 8.972, 19.523], [4.522, 6.991, 14.025], [5.541, 5.679, 21.691], [3.012, 5.674, 21.886], [2.686, 0.423, 23.697], [4.421, 1.919, 17.706], [6.789, 2.173, 23.275], [0.228, 5.757, 19.441], [8.263, 5.674, 21.887], [6.79, 9.173, 23.275], [5.63, 6.677, 15.889], [9.69, 2.477, 17.958], [0.398, 9.872, 17.703], [7.935, 7.422, 23.698], [5.495, 3.927, 23.646], [5.538, 2.177, 21.689], [6.879, 8.279, 16.805], [1.541, 9.172, 23.276], [7.046, 2.096, 18.341], [1.437, 4.111, 19.283], [1.54, 5.673, 23.277], [4.127, 7.424, 22.176], [0.061, 9.003, 14.801], [9.532, 7.437, 20.017], [1.54, 2.173, 23.275], [0.244, 0.427, 23.648], [4.543, 5.064, 17.676], [9.377, 3.924, 22.175], [9.376, 7.426, 22.175], [0.244, 7.428, 23.651], [0.29, 2.178, 21.691], [6.696, 4.186, 19.731], [2.122, 0.73, 15.689], [0.154, 1.294, 16.545], [5.332, 5.68, 19.522], [3.013, 9.173, 21.887], [4.315, 7.387, 20.103], [8.15, 3.809, 18.428], [7.936, 0.423, 23.697], [8.936, 8.211, 17.273], [0.496, 7.991, 16.622], [9.234, 4.448, 14.948], [2.685, 7.421, 23.699], [3.012, 2.176, 21.886], [0.947, 3.547, 16.229], [8.262, 9.175, 21.887], [1.864, 9.772, 14.32], [2.686, 3.923, 23.7], [8.749, 0.7, 16.415], [9.376, 0.425, 22.173], [4.606, 0.371, 19.985], [5.395, 2.244, 19.502], [9.702, 0.531, 20.024], [4.125, 0.425, 22.174], [5.494, 0.428, 23.647], [0.291, 5.678, 21.692], [8.262, 2.175, 21.885], [5.494, 7.427, 23.65], [9.315, 9.24, 19.059], [0.29, 9.177, 21.691], [3.491, 8.695, 13.781], [4.851, 9.174, 17.707], [6.791, 5.673, 23.276], [5.541, 9.177, 21.692], [7.355, 9.532, 18.86], [4.169, 3.822, 19.965], [7.936, 3.923, 23.699], [0.317, 2.296, 19.591], [10.338, 6.612, 12.598], [6.084, 3.661, 13.407], [6.533, 9.98, 15.788], [7.127, 4.764, 16.99], [2.978, 10.327, 17.53], [0.473, 6.172, 15.456], [2.275, 8.693, 16.135], [6.559, 1.549, 16.291], [1.638, 5.856, 13.448], [8.308, 6.311, 13.819], [6.198, 5.921, 13.356], [1.148, 6.984, 18.261], [9.349, 2.815, 13.601], [8.568, 10.112, 14.587], [5.329, 3.844, 15.452], [9.736, 5.134, 17.604], [2.824, 3.523, 17.685], [7.839, 7.974, 14.922], [9.225, 5.601, 10.388], [3.211, 5.784, 14.71]]}, "structure_after_r2SCAN": {"cell_angstrom": [10.5, 10.5, 29.0], "elements": "O Si Si O O Si Si O O Si O O Si O O O O O Si O O O O O O O O O Si O O Si O O O Si Si O O O Si O O O Si O O Si O O Si Si Si O Si O O O O Si O O Si Si Si O Si Si O O O O O O Hf O Hf Hf O O O O Hf Hf O Hf O O O O O O Hf Hf O O Hf Hf O O Hf O O Hf Hf O O O O Hf Hf O O Hf O O Hf O O O O O Hf O O Hf O Hf O Hf O O O O Hf O O O Hf O O O O Hf O Gd O O Gd O O Gd In Gd O O In Gd O O Gd O O O", "tags": "01110100000101101000111101010101000000001111011110100011100101011101100111221122212122111222121122112212222111121121112212121211122222121122112111111111111111111111", "positions_angstrom": [[0.079, 10.281, 7.652], [5.654, 5.453, 16.22], [8.178, 4.535, 10.501], [0.848, 3.829, 9.826], [1.404, 2.57, 7.448], [6.662, 3.256, 9.11], [5.028, 10.358, 7.016], [2.867, 2.865, 5.338], [10.083, 4.404, 7.672], [9.795, 4.608, 6.06], [2.537, 8.238, 8.42], [7.455, 2.339, 14.073], [1.362, 2.436, 5.827], [8.875, 10.456, 11.889], [4.114, 0.342, 10.748], [9.0, 10.304, 5.493], [8.355, 7.891, 11.543], [5.268, 10.115, 8.596], [1.043, 3.939, 8.248], [8.203, 4.44, 5.709], [8.418, 9.434, 9.41], [8.168, 2.994, 9.831], [0.066, 2.214, 11.725], [0.054, 8.161, 10.177], [4.459, 1.349, 6.713], [1.102, 10.349, 12.242], [0.972, 0.906, 5.436], [4.366, 8.151, 10.307], [0.024, 10.211, 6.015], [1.314, 4.18, 12.496], [4.045, 9.175, 6.483], [4.278, 1.96, 10.883], [6.815, 3.069, 7.492], [0.403, 8.743, 5.493], [2.076, 5.134, 7.853], [9.358, 0.05, 8.704], [3.682, 5.298, 8.075], [0.218, 3.483, 5.3], [10.279, 6.094, 5.611], [7.656, 1.917, 5.374], [3.55, 6.746, 10.588], [1.655, 2.014, 18.062], [8.165, 4.38, 12.13], [2.729, 2.497, 10.775], [0.621, 7.326, 6.234], [4.073, 5.514, 9.635], [4.836, 2.444, 12.276], [5.002, 9.645, 10.144], [6.402, 9.633, 11.018], [2.228, 7.192, 6.023], [9.734, 7.071, 11.065], [4.264, 2.882, 6.184], [7.805, 0.562, 6.238], [8.265, 0.832, 7.783], [10.428, 0.576, 11.484], [6.721, 4.815, 9.739], [5.364, 2.457, 9.691], [6.435, 10.212, 6.234], [4.238, 3.925, 7.442], [10.374, 5.115, 15.946], [4.31, 6.599, 7.322], [1.946, 6.701, 10.194], [3.308, 7.849, 7.032], [1.346, 3.205, 11.24], [1.18, 7.642, 9.106], [10.279, 0.648, 9.874], [7.058, 3.302, 5.921], [7.98, 9.381, 10.961], [3.545, 6.42, 12.151], [5.545, 3.432, 5.305], [0.199, 7.421, 7.818], [10.334, 1.557, 14.357], [9.442, 4.4, 19.783], [6.422, 7.501, 18.396], [4.096, 4.363, 21.883], [0.215, 4.366, 23.358], [5.55, 9.391, 19.272], [4.502, 7.236, 13.899], [5.512, 6.118, 21.4], [2.982, 6.113, 21.595], [2.656, 0.862, 23.406], [4.441, 2.332, 17.473], [6.76, 2.612, 22.984], [0.207, 6.16, 19.21], [8.234, 6.114, 21.596], [6.761, 9.612, 22.984], [5.653, 7.028, 15.671], [9.69, 2.9, 17.675], [0.478, 10.202, 17.519], [7.906, 7.862, 23.407], [5.465, 4.366, 23.356], [5.509, 2.616, 21.398], [6.922, 8.617, 16.628], [1.511, 9.611, 22.985], [7.06, 2.477, 18.163], [1.399, 4.508, 19.052], [1.511, 6.112, 22.986], [4.098, 7.864, 21.885], [0.135, 9.295, 14.634], [9.541, 7.865, 19.738], [1.511, 2.612, 22.984], [0.215, 0.866, 23.357], [4.576, 5.464, 17.445], [9.348, 4.363, 21.884], [9.347, 7.865, 21.884], [0.214, 7.868, 23.36], [0.26, 2.617, 21.4], [6.662, 4.604, 19.445], [2.159, 1.041, 15.495], [0.175, 1.611, 16.378], [5.309, 6.105, 19.277], [2.983, 9.612, 21.596], [4.309, 7.829, 19.819], [8.138, 4.194, 18.188], [7.906, 0.862, 23.406], [8.999, 8.583, 17.057], [0.536, 8.326, 16.44], [9.23, 4.713, 14.817], [2.656, 7.86, 23.408], [2.982, 2.615, 21.594], [0.988, 3.935, 15.998], [8.233, 9.614, 21.596], [1.953, 10.024, 14.194], [2.657, 4.362, 23.409], [8.804, 0.95, 16.335], [9.347, 0.864, 21.882], [4.576, 0.785, 19.697], [5.384, 2.686, 19.256], [9.672, 0.972, 19.74], [4.096, 0.864, 21.883], [5.464, 0.867, 23.356], [0.262, 6.118, 21.401], [8.233, 2.614, 21.594], [5.464, 7.866, 23.359], [9.329, 9.674, 18.804], [0.261, 9.616, 21.4], [3.542, 8.936, 13.567], [4.912, 9.579, 17.449], [6.762, 6.112, 22.985], [5.512, 9.616, 21.401], [7.365, 9.897, 18.587], [4.146, 4.256, 19.7], [7.907, 4.362, 23.408], [0.294, 2.736, 19.33], [10.351, 6.671, 12.487], [6.044, 3.892, 13.208], [6.583, 10.278, 15.564], [7.162, 5.14, 16.719], [2.993, 10.712, 17.401], [0.438, 6.511, 15.276], [2.332, 9.006, 15.96], [6.536, 1.835, 16.126], [1.635, 5.975, 13.419], [8.266, 6.546, 13.725], [6.155, 6.192, 13.158], [1.218, 7.279, 18.022], [9.365, 3.098, 13.477], [8.606, 10.381, 14.454], [5.321, 4.191, 15.243], [9.715, 5.527, 17.401], [2.829, 3.962, 17.434], [7.873, 8.256, 14.786], [9.217, 5.77, 10.213], [3.202, 6.075, 14.7]]}, "run_times": ["melt and quench of 2 cells with the learned potential PET-MAD, 64 runs (164 atoms): 2,525 to 8,018 s each on 4 vCPUs (AMD EPYC, Intel Xeon).", "r²SCAN relaxation in VASP, 128 runs (164 atoms): 1,011 to 12,956 s each on 16 vCPUs (AMD EPYC, Intel Xeon).", "HSE06 single point in VASP, 4 runs (164 atoms): 1,352 to 2,880 s each on 16 vCPUs (AMD EPYC)."]}